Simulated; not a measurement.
{"formula": "Rb2PoS3", "space_group": "P2_1/c", "property": "Bader charges", "method": {"name": "r²SCAN+rVV10, with Bader's analysis of the density", "program": "our DFT code", "known_error": "In our tests on over 100 crystals, our DFT code's and VASP's mean charges of an element differed by 0.01 e in the median, and by about 0.3 e at most, in perchlorates, where our DFT code's match a calculation with all the electrons."}, "notes": ["Sites are numbered by element in the order of the structure's list, and are given only where an element's atoms differ by 0.05 e or more.", "A Bader charge is not an oxidation state: in a salt it's usually smaller, and in an alloy it also counts how the atoms share the space.", "Our own script averages the atoms' charges, and gives any maximum of the density on a bond between two like atoms of a non-metal or metalloid to those atoms.", "The values leave out spin–orbit coupling.", "The remaining notes are on the crystal's structure and ground state.", "Nearly all the compounds of Po from which the hull is built are copies of like elements' compounds, so a missing competing phase is likelier than usual.", "Without spin–orbit coupling, the gap in r²SCAN+rVV10 of a compound of Pb, Bi or Po can be far wider than the real one, as it is in PbTe and Bi₂Te₃.", "With spin–orbit coupling a gap in r²SCAN+rVV10 is usually too narrow, so it needn't be nearer the real one than the gap without."], "values": {"mean_charges_e": {"Rb": 0.82, "Po": 1.29, "S": -0.97}, "charges_of_unlike_sites_e": {"S1": -0.94, "S2": -0.98, "S3": -1.0}, "mean_basin_volumes_Å3": {"Rb": 29.1, "Po": 30.6, "S": 38.6}}, "structure": {"cell": {"a": 6.523, "b": 9.13, "c": 15.301, "beta": 115.69}, "sites": [["Rb", "4e", -0.0027, 0.1042, 0.2611], ["Rb", "4e", 0.3392, 0.1213, 0.5851], ["Po", "4e", 0.2744, 0.6544, 0.5715], ["S", "4e", 0.0941, 0.1234, 0.9205], ["S", "4e", 0.181, 0.6735, 0.9354], ["S", "4e", 0.4757, 0.6835, 0.2131]], "relaxed_in": "r²SCAN+rVV10", "starting_structure": "a guess, made by putting other elements into another crystal's structure, with its cell estimated from like compounds, by learned potentials and a fit to DFT's volumes"}, "ground_state": {"method": "r²SCAN+rVV10", "program": "our DFT code", "energy_above_hull_meV_per_atom": 0, "magnetic_order": "none"}, "run_times": {"this_property": ["Our DFT code, r²SCAN+rVV10 single point with Bader charges (24 atoms, 48 k-points): 34 s on 16 vCPUs (Intel Xeon)."]}}